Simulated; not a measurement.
{"formula": "Ti7O13", "space_group": "P-1", "property": "infrared spectrum", "method": {"name": "r²SCAN+U (U = 1.4 eV on Ti), from the harmonic vibrations at Γ and the Born charges, with those charges from Berry phases, and with the electronic permittivity in HSE06", "program": "dft", "known_error": "In our tests of r²SCAN on 200 measured infrared and Raman lines of 41 crystals, half of the frequencies were within 1.6% and nine in ten within 7%, soft ones worst, but no intensity was compared with a measurement; none of those tests was on a magnet."}, "notes": ["In our tests HSE06's electronic permittivity was 5% below the measured one in MnO, and 7 to 25% below PBEsol+U's in four oxides.", "By symmetry, the optical modes are 57Ag, seen in Raman spectra alone; and 60Au, seen in infrared spectra alone.", "Only a few kinds of bond are examined in naming a mode's motion, so it may also stretch others.", "The magnetic order has less symmetry than the atoms, and the modes are averaged over its domains, so any splitting that it causes is left out.", "The lines are at their harmonic, transverse frequencies. Stability away from Γ wasn't calculated. Intensities are areas, averaged over directions and for a mole of the formula as it's written. A relative one has the largest as 100, and is null where symmetry forbids the line. Only the main shares of the kinetic energy are given.", "The remaining notes are on the crystal's structure and ground state.", "r²SCAN+U can choose the wrong magnetic order, or give one to a crystal that really has none.", "A U can give moments to a compound with one d electron that really has none, as it does the metal SrVO₃, and VO₂, whose ions really pair."], "caution": "Some of these results are doubtful; see the notes after them.", "structure": {"cell": {"a": 5.585, "b": 7.147, "c": 11.329, "alpha": 83.6, "beta": 89.39, "gamma": 71.47}, "sites": [["Ti", "1a", 0, 0, 0], ["Ti", "1c", 0, 0.5, 0], ["Ti", "2i", 0.2062, 0.2871, 0.5573], ["Ti", "2i", 0.2132, 0.7857, 0.5538], ["Ti", "2i", 0.2093, 0.4919, 0.2948], ["Ti", "2i", 0.215, 0.9963, 0.292], ["Ti", "2i", 0.3903, 0.2597, 0.8536], ["Ti", "2i", 0.3901, 0.7609, 0.8574], ["O", "2i", 0.0406, 0.4186, 0.8274], ["O", "2i", 0.0467, 0.5775, 0.5909], ["O", "2i", 0.1184, 0.7256, 0.9442], ["O", "2i", 0.132, 0.7357, 0.3773], ["O", "2i", 0.149, 0.8675, 0.7053], ["O", "2i", 0.2031, 0.0416, 0.4697], ["O", "2i", 0.2419, 0.9046, 0.1419], ["O", "2i", 0.291, 0.0273, 0.8944], ["O", "2i", 0.3153, 0.217, 0.2487], ["O", "2i", 0.3725, 0.3261, 0.011], ["O", "2i", 0.4372, 0.1844, 0.6858], ["O", "2i", 0.4529, 0.3464, 0.44], ["O", "2i", 0.5082, 0.4955, 0.7954]], "relaxed_in": "r²SCAN+U (U = 1.4 eV on Ti)", "starting_structure": "a measured one from the Crystallography Open Database"}, "values": {"infrared_active_lines": 60, "strongest_line_cm-1": 253, "its_intensity_km_per_mol": 2725, "total_intensity_km_per_mol": 37012, "highest_polar_longitudinal_frequency_cm-1": 847, "lines": [{"frequency_cm-1": 103, "symmetry": "Ag", "relative_intensity": null, "raman_active": true, "kinetic_energy": "Ti 87%"}, {"frequency_cm-1": 104, "symmetry": "Au", "relative_intensity": 10, "raman_active": false, "kinetic_energy": "Ti 79%, O 21%"}, {"frequency_cm-1": 123, "symmetry": "Ag", "relative_intensity": null, "raman_active": true, "kinetic_energy": "Ti 90%"}, {"frequency_cm-1": 132, "symmetry": "Ag", "relative_intensity": null, "raman_active": true, "kinetic_energy": "Ti 82%, O 18%"}, {"frequency_cm-1": 139, "symmetry": "Au", "relative_intensity": 5, "raman_active": false, "kinetic_energy": "Ti 87%"}, {"frequency_cm-1": 140, "symmetry": "Ag", "relative_intensity": null, "raman_active": true, "kinetic_energy": "Ti 92%"}, {"frequency_cm-1": 141, "symmetry": "Au", "relative_intensity": 10, "raman_active": false, "kinetic_energy": "Ti 75%, O 25%"}, {"frequency_cm-1": 147, "symmetry": "Au", "relative_intensity": 35, "raman_active": false, "kinetic_energy": "Ti 85%"}, {"frequency_cm-1": 150, "symmetry": "Au", "relative_intensity": 6, "raman_active": false, "kinetic_energy": "Ti 86%"}, {"frequency_cm-1": 158, "symmetry": "Ag", "relative_intensity": null, "raman_active": true, "kinetic_energy": "O 72%, Ti 28%"}, {"frequency_cm-1": 167, "symmetry": "Ag", "relative_intensity": null, "raman_active": true, "kinetic_energy": "Ti 66%, O 34%"}, {"frequency_cm-1": 167, "symmetry": "Au", "relative_intensity": 9, "raman_active": false, "kinetic_energy": "Ti 85%, O 15%"}, {"frequency_cm-1": 171, "symmetry": "Au", "relative_intensity": 13, "raman_active": false, "kinetic_energy": "Ti 82%, O 18%"}, {"frequency_cm-1": 174, "symmetry": "Ag", "relative_intensity": null, "raman_active": true, "kinetic_energy": "Ti 68%, O 32%"}, {"frequency_cm-1": 178, "symmetry": "Au", "relative_intensity": 19, "raman_active": false, "kinetic_energy": "Ti 83%, O 17%"}, {"frequency_cm-1": 181, "symmetry": "Au", "relative_intensity": 3, "raman_active": false, "kinetic_energy": "Ti 85%, O 15%"}, {"frequency_cm-1": 192, "symmetry": "Ag", "relative_intensity": null, "raman_active": true, "kinetic_energy": "Ti 71%, O 29%"}, {"frequency_cm-1": 198, "symmetry": "Au", "relative_intensity": 4, "raman_active": false, "kinetic_energy": "Ti 55%, O 45%"}, {"frequency_cm-1": 199, "symmetry": "Ag", "relative_intensity": null, "raman_active": true, "kinetic_energy": "Ti 83%, O 17%"}, {"frequency_cm-1": 209, "symmetry": "Au", "relative_intensity": 2, "raman_active": false, "kinetic_energy": "O 58%, Ti 42%"}, {"frequency_cm-1": 213, "symmetry": "Ag", "relative_intensity": null, "raman_active": true, "kinetic_energy": "Ti 55%, O 45%"}, {"frequency_cm-1": 220, "symmetry": "Ag", "relative_intensity": null, "raman_active": true, "kinetic_energy": "O 59%, Ti 41%"}, {"frequency_cm-1": 226, "symmetry": "Au", "relative_intensity": 17, "raman_active": false, "kinetic_energy": "Ti 64%, O 36%"}, {"frequency_cm-1": 227, "symmetry": "Ag", "relative_intensity": null, "raman_active": true, "kinetic_energy": "O 70%, Ti 30%"}, {"frequency_cm-1": 233, "symmetry": "Au", "relative_intensity": 37, "raman_active": false, "kinetic_energy": "O 70%, Ti 30%"}, {"frequency_cm-1": 241, "symmetry": "Au", "relative_intensity": 32, "raman_active": false, "kinetic_energy": "O 57%, Ti 43%"}, {"frequency_cm-1": 243, "symmetry": "Ag", "relative_intensity": null, "raman_active": true, "kinetic_energy": "Ti 57%, O 43%"}, {"frequency_cm-1": 243, "symmetry": "Au", "relative_intensity": 43, "raman_active": false, "kinetic_energy": "O 69%, Ti 31%"}, {"frequency_cm-1": 248, "symmetry": "Au", "relative_intensity": 77, "raman_active": false, "kinetic_energy": "O 70%, Ti 30%"}, {"frequency_cm-1": 253, "symmetry": "Au", "relative_intensity": 100, "raman_active": false, "kinetic_energy": "O 71%, Ti 29%"}, {"frequency_cm-1": 254, "symmetry": "Ag", "relative_intensity": null, "raman_active": true, "kinetic_energy": "O 57%, Ti 43%"}, {"frequency_cm-1": 262, "symmetry": "Ag", "relative_intensity": null, "raman_active": true, "kinetic_energy": "O 77%, Ti 23%"}, {"frequency_cm-1": 270, "symmetry": "Au", "relative_intensity": 42, "raman_active": false, "kinetic_energy": "O 60%, Ti 40%"}, {"frequency_cm-1": 277, "symmetry": "Au", "relative_intensity": 0, "raman_active": false, "kinetic_energy": "O 59%, Ti 41%"}, {"frequency_cm-1": 278, "symmetry": "Ag", "relative_intensity": null, "raman_active": true, "kinetic_energy": "O 79%, Ti 21%"}, {"frequency_cm-1": 281, "symmetry": "Au", "relative_intensity": 14, "raman_active": false, "kinetic_energy": "O 53%, Ti 47%"}, {"frequency_cm-1": 281, "symmetry": "Ag", "relative_intensity": null, "raman_active": true, "kinetic_energy": "O 74%, Ti 26%"}, {"frequency_cm-1": 283, "symmetry": "Ag", "relative_intensity": null, "raman_active": true, "kinetic_energy": "O 69%, Ti 31%"}, {"frequency_cm-1": 284, "symmetry": "Au", "relative_intensity": 71, "raman_active": false, "kinetic_energy": "O 71%, Ti 29%"}, {"frequency_cm-1": 293, "symmetry": "Au", "relative_intensity": 2, "raman_active": false, "kinetic_energy": "O 84%, Ti 16%"}, {"frequency_cm-1": 296, "symmetry": "Ag", "relative_intensity": null, "raman_active": true, "kinetic_energy": "O 82%, Ti 18%"}, {"frequency_cm-1": 298, "symmetry": "Au", "relative_intensity": 15, "raman_active": false, "kinetic_energy": "O 63%, Ti 37%"}, {"frequency_cm-1": 302, "symmetry": "Ag", "relative_intensity": null, "raman_active": true, "kinetic_energy": "O 68%, Ti 32%"}, {"frequency_cm-1": 314, "symmetry": "Ag", "relative_intensity": null, "raman_active": true, "kinetic_energy": "O 56%, Ti 44%"}, {"frequency_cm-1": 319, "symmetry": "Au", "relative_intensity": 29, "raman_active": false, "kinetic_energy": "O 64%, Ti 36%"}, {"frequency_cm-1": 321, "symmetry": "Ag", "relative_intensity": null, "raman_active": true, "kinetic_energy": "O 65%, Ti 35%"}, {"frequency_cm-1": 326, "symmetry": "Au", "relative_intensity": 84, "raman_active": false, "kinetic_energy": "O 54%, Ti 46%"}, {"frequency_cm-1": 334, "symmetry": "Au", "relative_intensity": 18, "raman_active": false, "kinetic_energy": "O 65%, Ti 35%"}, {"frequency_cm-1": 340, "symmetry": "Au", "relative_intensity": 61, "raman_active": false, "kinetic_energy": "O 60%, Ti 40%"}, {"frequency_cm-1": 342, "symmetry": "Ag", "relative_intensity": null, "raman_active": true, "kinetic_energy": "O 63%, Ti 37%"}, {"frequency_cm-1": 348, "symmetry": "Au", "relative_intensity": 6, "raman_active": false, "kinetic_energy": "O 60%, Ti 40%"}, {"frequency_cm-1": 349, "symmetry": "Ag", "relative_intensity": null, "raman_active": true, "kinetic_energy": "O 52%, Ti 48%"}, {"frequency_cm-1": 354, "symmetry": "Ag", "relative_intensity": null, "raman_active": true, "kinetic_energy": "O 64%, Ti 36%"}, {"frequency_cm-1": 355, "symmetry": "Au", "relative_intensity": 11, "raman_active": false, "kinetic_energy": "O 59%, Ti 41%"}, {"frequency_cm-1": 357, "symmetry": "Ag", "relative_intensity": null, "raman_active": true, "kinetic_energy": "O 65%, Ti 35%"}, {"frequency_cm-1": 363, "symmetry": "Au", "relative_intensity": 14, "raman_active": false, "kinetic_energy": "O 54%, Ti 46%"}, {"frequency_cm-1": 364, "symmetry": "Ag", "relative_intensity": null, "raman_active": true, "kinetic_energy": "O 64%, Ti 36%"}, {"frequency_cm-1": 369, "symmetry": "Ag", "relative_intensity": null, "raman_active": true, "kinetic_energy": "O 70%, Ti 30%", "motion": "stretches Ti–O"}, {"frequency_cm-1": 378, "symmetry": "Au", "relative_intensity": 5, "raman_active": false, "kinetic_energy": "O 60%, Ti 40%", "motion": "stretches Ti–O"}, {"frequency_cm-1": 380, "symmetry": "Ag", "relative_intensity": null, "raman_active": true, "kinetic_energy": "O 82%, Ti 18%"}, {"frequency_cm-1": 384, "symmetry": "Au", "relative_intensity": 20, "raman_active": false, "kinetic_energy": "Ti 57%, O 43%"}, {"frequency_cm-1": 398, "symmetry": "Au", "relative_intensity": 7, "raman_active": false, "kinetic_energy": "O 70%, Ti 30%", "motion": "stretches Ti–O"}, {"frequency_cm-1": 400, "symmetry": "Ag", "relative_intensity": null, "raman_active": true, "kinetic_energy": "O 88%"}, {"frequency_cm-1": 404, "symmetry": "Au", "relative_intensity": 2, "raman_active": false, "kinetic_energy": "O 70%, Ti 30%", "motion": "stretches Ti–O"}, {"frequency_cm-1": 405, "symmetry": "Ag", "relative_intensity": null, "raman_active": true, "kinetic_energy": "O 90%", "motion": "stretches Ti–O"}, {"frequency_cm-1": 407, "symmetry": "Au", "relative_intensity": 3, "raman_active": false, "kinetic_energy": "O 70%, Ti 30%"}, {"frequency_cm-1": 412, "symmetry": "Au", "relative_intensity": 29, "raman_active": false, "kinetic_energy": "O 74%, Ti 26%"}, {"frequency_cm-1": 415, "symmetry": "Ag", "relative_intensity": null, "raman_active": true, "kinetic_energy": "O 75%, Ti 25%"}, {"frequency_cm-1": 415, "symmetry": "Au", "relative_intensity": 22, "raman_active": false, "kinetic_energy": "O 80%, Ti 20%", "motion": "stretches Ti–O"}, {"frequency_cm-1": 420, "symmetry": "Au", "relative_intensity": 5, "raman_active": false, "kinetic_energy": "O 78%, Ti 22%"}, {"frequency_cm-1": 420, "symmetry": "Ag", "relative_intensity": null, "raman_active": true, "kinetic_energy": "O 81%, Ti 19%", "motion": "stretches Ti–O"}, {"frequency_cm-1": 427, "symmetry": "Au", "relative_intensity": 38, "raman_active": false, "kinetic_energy": "O 76%, Ti 24%", "motion": "stretches Ti–O"}, {"frequency_cm-1": 427, "symmetry": "Ag", "relative_intensity": null, "raman_active": true, "kinetic_energy": "O 76%, Ti 24%"}, {"frequency_cm-1": 431, "symmetry": "Au", "relative_intensity": 35, "raman_active": false, "kinetic_energy": "O 57%, Ti 43%"}, {"frequency_cm-1": 436, "symmetry": "Ag", "relative_intensity": null, "raman_active": true, "kinetic_energy": "O 85%"}, {"frequency_cm-1": 442, "symmetry": "Ag", "relative_intensity": null, "raman_active": true, "kinetic_energy": "O 76%, Ti 24%", "motion": "stretches Ti–O"}, {"frequency_cm-1": 447, "symmetry": "Au", "relative_intensity": 19, "raman_active": false, "kinetic_energy": "O 80%, Ti 20%", "motion": "stretches Ti–O"}, {"frequency_cm-1": 451, "symmetry": "Au", "relative_intensity": 5, "raman_active": false, "kinetic_energy": "O 84%, Ti 16%", "motion": "stretches Ti–O"}, {"frequency_cm-1": 453, "symmetry": "Ag", "relative_intensity": null, "raman_active": true, "kinetic_energy": "O 81%, Ti 19%", "motion": "stretches Ti–O"}, {"frequency_cm-1": 458, "symmetry": "Au", "relative_intensity": 23, "raman_active": false, "kinetic_energy": "O 84%, Ti 16%", "motion": "stretches Ti–O"}, {"frequency_cm-1": 459, "symmetry": "Ag", "relative_intensity": null, "raman_active": true, "kinetic_energy": "O 76%, Ti 24%", "motion": "stretches Ti–O"}, {"frequency_cm-1": 464, "symmetry": "Ag", "relative_intensity": null, "raman_active": true, "kinetic_energy": "O 90%", "motion": "stretches Ti–O"}, {"frequency_cm-1": 469, "symmetry": "Au", "relative_intensity": 10, "raman_active": false, "kinetic_energy": "O 76%, Ti 24%", "motion": "stretches Ti–O"}, {"frequency_cm-1": 469, "symmetry": "Ag", "relative_intensity": null, "raman_active": true, "kinetic_energy": "O 78%, Ti 22%", "motion": "stretches Ti–O"}, {"frequency_cm-1": 474, "symmetry": "Ag", "relative_intensity": null, "raman_active": true, "kinetic_energy": "O 82%, Ti 18%", "motion": "stretches Ti–O"}, {"frequency_cm-1": 481, "symmetry": "Ag", "relative_intensity": null, "raman_active": true, "kinetic_energy": "O 74%, Ti 26%", "motion": "stretches Ti–O"}, {"frequency_cm-1": 481, "symmetry": "Au", "relative_intensity": 1, "raman_active": false, "kinetic_energy": "O 76%, Ti 24%", "motion": "stretches Ti–O"}, {"frequency_cm-1": 494, "symmetry": "Au", "relative_intensity": 19, "raman_active": false, "kinetic_energy": "O 87%", "motion": "stretches Ti–O"}, {"frequency_cm-1": 496, "symmetry": "Ag", "relative_intensity": null, "raman_active": true, "kinetic_energy": "O 86%"}, {"frequency_cm-1": 507, "symmetry": "Au", "relative_intensity": 31, "raman_active": false, "kinetic_energy": "O 75%, Ti 25%", "motion": "stretches Ti–O"}, {"frequency_cm-1": 507, "symmetry": "Ag", "relative_intensity": null, "raman_active": true, "kinetic_energy": "O 92%", "motion": "stretches Ti–O"}, {"frequency_cm-1": 514, "symmetry": "Au", "relative_intensity": 54, "raman_active": false, "kinetic_energy": "O 81%, Ti 19%", "motion": "stretches Ti–O"}, {"frequency_cm-1": 528, "symmetry": "Ag", "relative_intensity": null, "raman_active": true, "kinetic_energy": "O 84%, Ti 16%", "motion": "stretches Ti–O"}, {"frequency_cm-1": 531, "symmetry": "Au", "relative_intensity": 13, "raman_active": false, "kinetic_energy": "O 71%, Ti 29%", "motion": "stretches Ti–O"}, {"frequency_cm-1": 543, "symmetry": "Au", "relative_intensity": 0, "raman_active": false, "kinetic_energy": "O 94%", "motion": "stretches Ti–O"}, {"frequency_cm-1": 544, "symmetry": "Ag", "relative_intensity": null, "raman_active": true, "kinetic_energy": "O 84%, Ti 16%", "motion": "stretches Ti–O"}, {"frequency_cm-1": 549, "symmetry": "Ag", "relative_intensity": null, "raman_active": true, "kinetic_energy": "O 82%, Ti 18%", "motion": "stretches Ti–O"}, {"frequency_cm-1": 555, "symmetry": "Au", "relative_intensity": 4, "raman_active": false, "kinetic_energy": "O 75%, Ti 25%", "motion": "stretches Ti–O"}, {"frequency_cm-1": 565, "symmetry": "Au", "relative_intensity": 27, "raman_active": false, "kinetic_energy": "O 86%", "motion": "stretches Ti–O"}, {"frequency_cm-1": 566, "symmetry": "Ag", "relative_intensity": null, "raman_active": true, "kinetic_energy": "O 92%", "motion": "stretches Ti–O"}, {"frequency_cm-1": 575, "symmetry": "Ag", "relative_intensity": null, "raman_active": true, "kinetic_energy": "O 92%", "motion": "stretches Ti–O"}, {"frequency_cm-1": 582, "symmetry": "Au", "relative_intensity": 49, "raman_active": false, "kinetic_energy": "O 81%, Ti 19%", "motion": "stretches Ti–O"}, {"frequency_cm-1": 591, "symmetry": "Au", "relative_intensity": 27, "raman_active": false, "kinetic_energy": "O 86%", "motion": "stretches Ti–O"}, {"frequency_cm-1": 596, "symmetry": "Ag", "relative_intensity": null, "raman_active": true, "kinetic_energy": "O 85%", "motion": "stretches Ti–O"}, {"frequency_cm-1": 605, "symmetry": "Ag", "relative_intensity": null, "raman_active": true, "kinetic_energy": "O 86%", "motion": "stretches Ti–O"}, {"frequency_cm-1": 638, "symmetry": "Au", "relative_intensity": 45, "raman_active": false, "kinetic_energy": "O 85%", "motion": "stretches Ti–O"}, {"frequency_cm-1": 638, "symmetry": "Ag", "relative_intensity": null, "raman_active": true, "kinetic_energy": "O 89%", "motion": "stretches Ti–O"}, {"frequency_cm-1": 649, "symmetry": "Ag", "relative_intensity": null, "raman_active": true, "kinetic_energy": "O 86%", "motion": "stretches Ti–O"}, {"frequency_cm-1": 653, "symmetry": "Au", "relative_intensity": 33, "raman_active": false, "kinetic_energy": "O 90%", "motion": "stretches Ti–O"}, {"frequency_cm-1": 693, "symmetry": "Au", "relative_intensity": 14, "raman_active": false, "kinetic_energy": "O 93%", "motion": "stretches Ti–O"}, {"frequency_cm-1": 706, "symmetry": "Au", "relative_intensity": 18, "raman_active": false, "kinetic_energy": "O 88%", "motion": "stretches Ti–O"}, {"frequency_cm-1": 720, "symmetry": "Ag", "relative_intensity": null, "raman_active": true, "kinetic_energy": "O 92%", "motion": "stretches Ti–O"}, {"frequency_cm-1": 728, "symmetry": "Au", "relative_intensity": 2, "raman_active": false, "kinetic_energy": "O 90%", "motion": "stretches Ti–O"}, {"frequency_cm-1": 746, "symmetry": "Ag", "relative_intensity": null, "raman_active": true, "kinetic_energy": "O 88%", "motion": "stretches Ti–O"}, {"frequency_cm-1": 757, "symmetry": "Ag", "relative_intensity": null, "raman_active": true, "kinetic_energy": "O 81%, Ti 19%", "motion": "stretches Ti–O"}, {"frequency_cm-1": 772, "symmetry": "Au", "relative_intensity": 11, "raman_active": false, "kinetic_energy": "O 93%", "motion": "stretches Ti–O"}, {"frequency_cm-1": 809, "symmetry": "Ag", "relative_intensity": null, "raman_active": true, "kinetic_energy": "O 93%", "motion": "stretches Ti–O"}]}, "ground_state": {"method": "r²SCAN+U", "program": "dft", "energy_above_hull_meV_per_atom": 3, "magnetic_order": "ferrimagnetic", "kind_of_order_is_decided_in_this_method": false}, "notes_on_the_results": {"notes": ["The second strongest line, at 326 cm⁻¹, is 84% as strong as the strongest, so a small error could make them change places.", "The Born charges, as means over directions and each element's atoms, are 5.22 for Ti and −2.81 for O. A line's dipole needn't follow from the mean Born charges, since their principal values run from 0.93 to 8.51 for Ti and from −5.36 to −0.89 for O.", "The remaining notes are on the crystal's structure and ground state.", "The magnetic order is undecided, since the lowest states are too close to rank with confidence."]}, "run_times": {"this_property": ["r²SCAN+U finite-difference Γ-point phonons with their ground state (40 atoms, 105 k-points, spin-polarised): 7.5 h on 16 vCPUs (AMD EPYC).", "r²SCAN+U single point with Berry-phase polarisation, 241 runs (40 atoms, 168 k-points, spin-polarised): 7.2 to 20 min each on 32 vCPUs (AMD EPYC), summing to 43 h.", "HSE06 single point (40 atoms, 24 k-points, spin-polarised): 40 min on 16 vCPUs (AMD EPYC).", "HSE06 DFPT permittivity and Born charges with their ground state (40 atoms, 24 k-points, spin-polarised): 3.1 h on 32 vCPUs (AMD EPYC).", "Together these used 1618 vCPU-hours."]}}